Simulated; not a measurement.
{"formula": "MgNb2Rh3Sb3", "space_group": "Cc", "property": "Bader charges", "method": {"name": "r²SCAN, with Bader's analysis of the density", "program": "our DFT code", "known_error": "In our tests on over 100 crystals, our DFT code's and VASP's mean charges of an element differed by 0.01 e in the median, and by about 0.3 e at most, in perchlorates, where our DFT code's match a calculation with all the electrons."}, "notes": ["Sites are numbered by element in the order of the structure's list, and are given only where an element's atoms differ by 0.05 e or more.", "A Bader charge is not an oxidation state: in a salt it's usually smaller, and in an alloy it also counts how the atoms share the space.", "Our own script averages the atoms' charges, and gives any maximum of the density on a bond between two like atoms of a non-metal or metalloid to those atoms.", "The values leave out spin–orbit coupling."], "caution": "The crystal's structure or ground state is in some doubt; see the notes after the results.", "structure": {"cell": {"a": 7.575, "b": 13.104, "c": 7.579, "beta": 109.57}, "sites": [["Mg", "4a", 0, 0.0849, 0], ["Nb", "4a", 0.002, 0.2508, 0.505], ["Nb", "4a", 0.0046, 0.4169, 0.0049], ["Rh", "4a", 0.3648, 0.4073, 0.1148], ["Rh", "4a", 0.3724, 0.2412, 0.6364], ["Rh", "4a", 0.3943, 0.0836, 0.1358], ["Sb", "4a", 0.2438, 0.0785, 0.7562], ["Sb", "4a", 0.2504, 0.2471, 0.2575], ["Sb", "4a", 0.2625, 0.4191, 0.7478]], "relaxed_in": "r²SCAN", "starting_structure": "a calculated one from the Open Quantum Materials Database"}, "values": {"mean_charges_e": {"Mg": 1.63, "Nb": 1.35, "Rh": -1.23, "Sb": -0.21}, "charges_of_unlike_sites_e": {"Rh1": -1.28, "Rh2": -1.21, "Rh3": -1.21, "Sb1": -0.23, "Sb2": -0.22, "Sb3": -0.17}, "mean_basin_volumes_Å3": {"Mg": 6.0, "Nb": 15.3, "Rh": 21.6, "Sb": 25.3}}, "ground_state": {"method": "r²SCAN", "program": "our DFT code", "energy_above_hull_meV_per_atom": 0, "magnetic_order": "none"}, "notes_on_the_results": {"notes": ["The remaining notes are on the crystal's structure and ground state.", "Without spin–orbit coupling, a narrow gap in r²SCAN of a compound of Sb, Te, Hg or Tl can be too wide as well as too narrow."]}, "run_times": {"this_property": ["Our DFT code, r²SCAN single point with Bader charges (18 atoms, 96 k-points): 34 s on 16 vCPUs (AMD EPYC)."]}}